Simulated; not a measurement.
{"formula": "Tl(NO3)3·3H2O", "space_group": "R-3", "property": "electric field gradients and quadrupole couplings", "method": {"name": "r²SCAN+rVV10", "program": "dft", "known_error": "In our tests on 74 crystals, 83 quadrupole couplings of various elements lay typically 10% from the measured ones, and within 25% four times in five, though small ones can be far off."}, "notes": ["The gradients are for atoms at rest. Vzz is the tensor's principal value of largest size. A coupling is the size of eQVzz/h, for the isotope's tabulated quadrupole moment Q (Stone, IAEA, INDC(NDS)-0833, 2021). A site's number counts its element's sites in the structure's order.", "Spin–orbit coupling is left out, which can move the gradients at and beside Tl. In our tests it moved some heavy elements' by next to nothing, and Bi's in Bi₂Se₃ by over half.", "We haven't compared a gradient at Tl with measurement, so the known error doesn't cover it.", "Our tests had no ²H, and no ¹⁴N in a molecule. Where water or a CH₃, NH₃ or NH₄ group turns, a measured coupling is an average, and can be far smaller.", "The remaining notes are on the crystal's structure and ground state.", "In a crystal of molecules, the gap in r²SCAN+rVV10 was typically 35 to 45% narrower than by G₀W₀ in our tests."], "values": {"sites": {"Tl": {"Vzz_1e21_V_per_m2": -3.38, "asymmetry": 0.0}, "N": {"Vzz_1e21_V_per_m2": 0.66, "asymmetry": 0.44, "Vzz_axis": "at right angles to c (towards a neighbouring O)", "isotope": "14N", "quadrupole_coupling_size_MHz": 0.328, "highest_NQR_line_MHz": 0.282}, "H1": {"Vzz_1e21_V_per_m2": 3.22, "asymmetry": 0.12, "isotope": "2H", "quadrupole_coupling_size_MHz": 0.222, "highest_NQR_line_MHz": 0.173}, "H2": {"Vzz_1e21_V_per_m2": 3.75, "asymmetry": 0.11, "isotope": "2H", "quadrupole_coupling_size_MHz": 0.259, "highest_NQR_line_MHz": 0.201}, "O1": {"Vzz_1e21_V_per_m2": 21.1, "asymmetry": 0.8, "isotope": "17O", "quadrupole_coupling_size_MHz": 13.1, "highest_NQR_line_MHz": 3.58}, "O2": {"Vzz_1e21_V_per_m2": -12.2, "asymmetry": 0.73, "isotope": "17O", "quadrupole_coupling_size_MHz": 7.57, "highest_NQR_line_MHz": 2.09}, "O3": {"Vzz_1e21_V_per_m2": 21.4, "asymmetry": 0.31, "isotope": "17O", "quadrupole_coupling_size_MHz": 13.3, "highest_NQR_line_MHz": 3.9}, "O4": {"Vzz_1e21_V_per_m2": 20.7, "asymmetry": 0.79, "isotope": "17O", "quadrupole_coupling_size_MHz": 12.8, "highest_NQR_line_MHz": 3.5}}}, "structure": {"cell": {"a": 11.73, "c": 10.549}, "sites": [["Tl", "6c", 0, 0, 0.2418], ["N", "18f", 0.0097, 0.2257, 0.1246], ["H", "18f", 0.0469, 0.2394, 0.6543], ["H", "18f", 0.063, 0.8623, 0.5778], ["O", "18f", 0.0036, 0.3133, 0.0651], ["O", "18f", 0.0496, 0.1651, 0.6134], ["O", "18f", 0.0778, 0.895, 0.8931], ["O", "18f", 0.0818, 0.5146, 0.8683]], "relaxed_in": "r²SCAN+rVV10", "starting_structure": "a measured one from the Crystallography Open Database"}, "ground_state": {"method": "r²SCAN+rVV10", "program": "dft", "energy_above_hull_meV_per_atom": 0, "magnetic_order": "none"}, "notes_on_the_results": {"notes": ["By Löwdin's projections, N's p orbital along the axis of Vzz holds 0.98 electrons, and the two across it 1.07 each on average. These counts move charge from anions to cations, so they compare only between sites with like neighbours, and to about 0.03 electron. In our tests an imbalance of under 0.2 electron followed the gradient poorly."]}, "run_times": {"this_property": ["r²SCAN+rVV10 single point with electric field gradients (44 atoms, 100 k-points): 10 s on 16 vCPUs (AMD EPYC).", "r²SCAN+rVV10 single point (44 atoms, 100 k-points): 13 s on 16 vCPUs (AMD EPYC).", "Together these used 6.1 vCPU-minutes."]}}